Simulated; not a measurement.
{"formula": "CaSn2S5", "space_group": "P-1", "property": "Mössbauer parameters", "of": {"nucleus": "119Sn"}, "method": {"name": "r²SCAN+rVV10", "program": "dft", "known_error": "In our tests its isomer shifts missed 27 measured ones by 0.12 mm/s on average, and its splittings were typically a quarter off, and too large for tin(II)."}, "notes": ["The parameters are for atoms at rest. Velocities are for the γ ray of 23.87 keV. The splitting has the sign of eQVzz, for the excited level's tabulated quadrupole moment Q of −132 mb (Stone, IAEA, INDC(NDS)-0833, 2021). A site's number counts its element's sites in the structure's order.", "The isomer shift is against CaSnO₃ or SnO₂, from the density at the nucleus by a straight line that is fitted to the measured shifts of 27 sites. How well it ranks similar crystals hasn't been tested.", "Spin–orbit coupling is left out, which can move the gradients at and beside Sn. In our tests it moved some heavy elements' by next to nothing, and Bi's in Bi₂Se₃ by over half.", "The remaining notes are on the crystal's structure and ground state.", "The gap in r²SCAN+rVV10 is typically 20 to 30% too narrow, by our tests."], "caution": "The crystal's structure or ground state is in some doubt; see the notes after the results.", "values": {"sites": {"Sn1": {"isomer_shift_mm_per_s": 1.22, "quadrupole_splitting_mm_per_s": 1.2, "Vzz_1e21_V_per_m2": -13.7, "asymmetry": 0.6, "Vzz_axis": "towards a neighbouring S"}, "Sn2": {"isomer_shift_mm_per_s": 1.18, "quadrupole_splitting_mm_per_s": 0.49, "Vzz_1e21_V_per_m2": -5.84, "asymmetry": 0.22, "Vzz_axis": "at 16° to its shortest bond (to S)"}, "Sn3": {"isomer_shift_mm_per_s": 1.37, "quadrupole_splitting_mm_per_s": -0.41, "Vzz_1e21_V_per_m2": 4.85, "asymmetry": 0.27, "Vzz_axis": "at 79° to its shortest bond (to S)"}}, "mean_isomer_shift_mm_per_s": 1.29}, "structure": {"cell": {"a": 6.866, "b": 7.134, "c": 8.988, "alpha": 105.22, "beta": 102.71, "gamma": 106.2}, "sites": [["Ca", "2i", 0.3692, 0.678, 0.2012], ["Sn", "1a", 0, 0, 0], ["Sn", "1b", 0, 0, 0.5], ["Sn", "2i", 0.3051, 0.671, 0.7401], ["S", "2i", 0.0413, 0.6484, 0.8753], ["S", "2i", 0.0953, 0.9034, 0.2428], ["S", "2i", 0.2908, 0.3526, 0.5561], ["S", "2i", 0.331, 0.9045, 0.5926], ["S", "2i", 0.3858, 0.2478, 0.0298]], "relaxed_in": "r²SCAN+rVV10", "starting_structure": "a calculated one from the Alexandria database"}, "ground_state": {"method": "r²SCAN+rVV10", "program": "dft", "energy_above_hull_meV_per_atom": 95, "magnetic_order": "none"}, "notes_on_the_results": {"notes": ["By Löwdin's projections, Sn1's valence shell holds 1.18 s and 1.95 p electrons, of which the p orbital along the axis of Vzz holds 0.68 electrons, and the two across it 0.64 each on average; Sn2's valence shell holds 1.17 s and 1.97 p electrons, of which the p orbital along the axis of Vzz holds 0.67 electrons, and the two across it 0.65 each on average; Sn3's valence shell holds 1.16 s and 1.98 p electrons, of which the p orbital along the axis of Vzz holds 0.64 electrons, and the two across it 0.67 each on average. These counts move charge from anions to cations, so they compare only between sites with like neighbours, and to about 0.03 electron. In our tests an imbalance of under 0.2 electron followed the gradient poorly. In a few test crystals an s electron was worth about +3.6 mm/s of shift, and a p electron −0.4.", "The remaining notes are on the crystal's structure and ground state.", "Another structure of this formula, one from the Materials Project in space group Pbam, lies 18 meV per atom below the crystal."]}, "run_times": {"this_property": ["r²SCAN+rVV10 single point with electric field gradients (16 atoms, 120 k-points): 15 s on 16 vCPUs (AMD EPYC).", "r²SCAN+rVV10 single point (16 atoms, 120 k-points): 17 s on 16 vCPUs (AMD EPYC).", "Together these used 8.5 vCPU-minutes."]}}